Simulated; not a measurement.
{"fragment": "MoH2(cyclo[CCHCHCHCH])Cp", "formula": "MoC10H11", "abbreviations": {"Cp": "cyclopentadienyl, C5H5"}, "face": "Mo(110)", "about": "Part of a network of reactions for the thermal atomic layer deposition of Mo on itself. The slab was cut from the crystal at rev-vdW-DF2's lattice (a = 3.149 Å), and is 6.7 Å thick, with its lowest 50% of atoms held. In rev-vdW-DF2's tests of this slab with Cl, CO and an adatom, a finer k-mesh than the energies' moved an energy of adsorption by up to 0.03 eV (1.5%), a wider cell (where the site was the same) by 0.02 eV (0.8%), and more held layers by 0.02 eV (0.9%), where the percentages are of those energies' mean size. ", "method": "Plane-wave PAW DFT. rev-vdW-DF2 made the structures and vibrations, from starts that learned potentials proposed, and r²SCAN+rVV10, optB88-vdW and RPBE are single points on those structures. optB88-vdW is close kin to rev-vdW-DF2, so their agreement shows little, and RPBE has no dispersion, so it binds large fragments too weakly. A star marks what is adsorbed. Each fragment is alone in its cell on a clean face, where a film that grows is crowded and rough. Energies are electronic, with no zero-point energy unless they say so. The slab is Mo100, with its lowest 50 atoms held, in a cell of 1.75 nm² by 25 Å, with a dipole correction. Its k-mesh is 2×2 shifted for structures and 3×3 for energies, which are extrapolated from a Gaussian smearing of 0.2 eV. Each energy had a search for lower electronic states. rev-vdW-DF2's also tested for a magnet, and the other methods have spin only where it found one. Free molecules and solids were relaxed in rev-vdW-DF2 too, in cells and meshes of their own, and each method has one cutoff for them and the slab. Atoms count as bonded within 1.22 times the sum of their covalent radii plus 0.1 Å, and hollows of different stacking aren't told apart. Wavenumbers are with the slab held still, so by the reduced mass the stretch of a bond to one of its atoms is too low, by up to about half where that atom is much the lighter.", "search": "The learned potential PET-MAD relaxed 112 starts, which were made by docking it at random sites. It then tried 96 changes to the lowest. Another learned potential relaxed 144 more starts. DFT relaxed 4 of the proposed structures.", "known_errors": ["Against 9 binding energies of H, O and small molecules on Ru, Rh and Ir, derived from measurements, the mean absolute error was 0.33 eV (29% of the mean size) in rev-vdW-DF2, 0.49 (43%) in r²SCAN+rVV10, 0.33 (29%) in optB88-vdW and 0.29 (25%) in RPBE. In rev-vdW-DF2, all of them were too strong. RPBE's error is mostly that of NH₃ and two alkanes, which it binds too weakly or not at all. In rev-vdW-DF2, 7 differences between them of over 0.2 eV (0.61 on average) were 25% off, and 100% had the right sign. So rev-vdW-DF2 missed our pass mark (0.2 eV and 25%, with differences under 50% off and 85% right in sign). Trends between faces are barely tested. No measured case had a halogen, a precursor or a large ligand, or was on Mo or a compound.", "In all 26 whole reactions that were checked against tabulated enthalpies (of metal halides, carbonyls and RuO₄), all four methods put the way from the gaseous precursor to the film too far uphill, by a mean 1.6 to 1.9 eV a molecule (47% to 57% of the mean size). Their spread doesn't show this error, and how it's shared among the steps is unknown.", "A random 75 early fragments were searched again, about three times as hard and from another seed. In rev-vdW-DF2 that found a state over 0.1 eV lower (3% of a mean formation energy) in 6 of them, by at most 0.8 eV. The larger ones among them had had about 50 to 65 starts on PET-MAD, where later ones have 112."], "first_starts_that_became_something_else_on_PET-MAD": {"MoH(cyclo[CCHCHCHCH])(Cp)* + H*": 30, "MoH(cyclo[CCCHCHCH])(Cp)* + 2 H*": 5, "MoH([CH]1[CH][CH][C]([CH]2[CH][CH][CH][CH]2)[CH]1)* + H*": 3, "MoH2(cyclo[CCCHCHCH])(Cp)* + H*": 3, "others": 11}, "formation_energy_eV": {"reaction": "Mo(solid) + 10 CH4(g) → MoH2(cyclo[CCHCHCHCH])(Cp)* + 14.5 H2(g)", "rev-vdW-DF2": 7.14, "r²SCAN+rVV10": 8.11, "optB88-vdW": 7.27, "RPBE": 10.44, "range": "3.30 eV, 40% of their mean size (0.97 eV without RPBE)", "signs": "agree"}, "in_rev-vdW-DF2": {"bonded": "Mo to 4 Mo; C to 2 Mo; C to 1 Mo (×4); H to 2 Mo (×2)", "bonds_to_the_slab_Å": {"Mo1–Mo(s)": [2.59, 2.69, 3.0, 3.13], "C12–Mo(s)": [2.32, 2.4], "C13–Mo(s)": [2.29], "C15–Mo(s)": [2.37], "C17–Mo(s)": [2.4], "C19–Mo(s)": [2.33], "H21–Mo(s)": [1.94, 2.09], "H22–Mo(s)": [1.99, 2.05]}, "own_bonds_Å": {"Mo1–C2": 2.31, "Mo1–C4": 2.33, "C2–C4": 1.44, "Mo1–C6": 2.37, "C4–C6": 1.42, "Mo1–C8": 2.37, "C6–C8": 1.42, "Mo1–C10": 2.33, "C2–C10": 1.43, "C8–C10": 1.44, "Mo1–C12": 2.24, "C12–C13": 1.49, "C13–C15": 1.44, "C15–C17": 1.42, "C12–C19": 1.47, "C17–C19": 1.43, "Mo1–H21": 1.92, "Mo1–H22": 1.86}, "bader_charge_e": -1.25, "bader_charges_e": {"Mo1": 0.9, "C2": -0.14, "C4": -0.14, "C6": -0.1, "C8": -0.13, "C10": -0.14, "C12": -0.46, "C13": -0.28, "C15": -0.16, "C17": -0.12, "C19": -0.19}, "work_function_eV": {"clean": 4.84, "with_it": 4.11}, "d_band_centre_of_the_bonded_atoms_when_clean_eV": -0.2, "largest_move_of_a_slab_atom_Å": 0.33, "wavenumbers_cm-1": "47 51 65 91 108 125 153 182 223 280 321 336 342 347 358 551 574 585 587 672 703 722 773 776 784 788 793 799 811 821 828 859 864 885 914 943 986 986 995 1030 1040 1046 1047 1058 1090 1100 1179 1208 1234 1242 1274 1338 1344 1350 1370 1404 1412 2924 3027 3097 3114 3130 3134 3143 3146 3155", "poses_and_their_eV_above_it_on_the_structures_mesh": [["Mo to 4 Mo; C to 2 Mo; C to 1 Mo (×4); H to 2 Mo (×2)", 0.0], ["Mo to 4 Mo; C to 3 Mo; C to 2 Mo; C to 1 Mo (×3); H to 2 Mo (×2)", 0.04], ["Mo to 4 Mo; C to 3 Mo; C to 2 Mo (×2); C to 1 Mo (×2); H to 2 Mo (×2)", 0.05], ["Mo to 4 Mo; C to 1 Mo (×3); C to 2 Mo (×2); H to 1 Mo (×2)", 0.06]], "structure_Å": "Mo1 0.00 0.00 2.13; C2 -0.86 1.52 3.63; H3 -1.63 2.23 3.35; C4 -1.07 0.22 4.18; H5 -2.04 -0.25 4.36; C6 0.20 -0.36 4.46; H7 0.38 -1.35 4.86; C8 1.20 0.57 4.08; H9 2.28 0.42 4.16; C10 0.55 1.75 3.57; H11 1.05 2.65 3.23; C12 0.10 -2.23 2.00; C13 1.32 -3.09 2.10; H14 2.34 -2.70 2.24; C15 0.94 -4.43 2.45; H16 1.63 -5.24 2.70; C17 -0.47 -4.48 2.57; H18 -1.06 -5.35 2.86; C19 -0.99 -3.17 2.29; H20 -2.03 -2.88 2.43; H21 -1.76 -0.24 1.40; H22 1.75 0.14 1.51; Mo(s) -0.83 -1.25 0.02; Mo(s) -1.70 1.39 0.09; Mo(s) 1.99 -1.14 0.00; Mo(s) 1.01 1.40 0.06; Mo(s) 0.08 -3.84 0.33"}, "notes_on_the_results": {"doubts": ["It has a ring that lies on the slab, and holds its Mo by only one carbon, so it's well on the way to splitting."]}, "run_times": ["a search for a fragment's poses with the learned potential PET-MAD (122 atoms): 1,623 s on 16 vCPUs (AMD EPYC).", "relaxations with a learned potential, and not DFT (122 atoms): 31 s on one shared H100.", "rev-vdW-DF2 relaxation of a slab, 5 runs (100 to 122 atoms): 112 to 1,624 s each on 16 vCPUs (AMD EPYC).", "rev-vdW-DF2 single point on a slab, with a search for lower electronic states, 4 runs (100 to 122 atoms): 64 to 879 s each on 16 vCPUs (AMD EPYC).", "r²SCAN+rVV10 single point on a slab, with a search for lower electronic states, 2 runs (100 to 122 atoms): 253 to 442 s each on 16 vCPUs (AMD EPYC).", "optB88-vdW single point on a slab, with a search for lower electronic states, 2 runs (100 to 122 atoms): 78 to 131 s each on 16 vCPUs (AMD EPYC).", "RPBE single point on a slab, with a search for lower electronic states, 2 runs (100 to 122 atoms): 63 to 150 s each on 16 vCPUs (AMD EPYC).", "rev-vdW-DF2 force constants of an adsorbate by finite differences in the DFT code, 4 runs (122 atoms): 1,386 to 1,964 s each on 16 vCPUs (AMD EPYC)."]}